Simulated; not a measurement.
{"property": "migration barrier, by several methods", "host": "SnO2", "host_structure": "rutile", "defect": "interstitial H", "charge": 1, "unpaired_electrons": 0, "definition": "The highest point of the lowest path that was found on which the guest can travel without end in at least one direction, counted from the defect's lowest form (a form is a relaxed local minimum), at a fixed charge and spin. As for diffusion in equilibrium, the path needn't pass through that form, though a guest that starts there has to get out of it first. The guest may take a host atom's site while that atom stays beside it (within 3.3 Å for the lowest form, unless the path has a lower one, and about 4.7 Å on the way, or 0.3 Å more in the larger cell). It leaves out the energy to form the defect, and any trapping at others. That path is r²SCAN's, for travel along [0 0 1]. A rough first look in r²SCAN tried the charges +1 and −1, and set aside −1, for which it had no lowest form that held its carriers. This one was taken as the only one left. It needn't be the stable one at a given Fermi level.", "in_every_method": "The structures are r²SCAN's, in fixed supercells on the host's r²SCAN lattice, and the other methods' values are at those. A method shares the doubts of those that it builds on. There is no zero-point, thermal or spin–orbit term, and the two functionals have no added dispersion term. The values are for supercells with no spin polarisation, and a state with opposite moments on two parts of the defect can be lower. A charged cell has a uniform background, and no correction, which would nearly cancel in a barrier.", "check_against_measurements": "The only measured barriers of interstitials in oxides were of H, Li and He in TiO₂, SnO₂ and In₂O₃. The methods agreed far better with each other than with those. The search can miss a lower form or path, which no later method would mend, and a measured barrier can include trapping or be along a harder direction.", "methods": [{"method": "r²SCAN", "program": "dft", "how": "Plane-wave PAW DFT, on the host's r²SCAN lattice, with the supercell fixed and all atoms free. Forms were relaxed from many starts and joined by climbing-image elastic bands, in r²SCAN at 420 eV, in 72 sites with one mean-value k-point. The search then went on from its low forms and hops in 270 sites with one mean-value k-point. In all it took 69 relaxations and 39 bands in r²SCAN. r²SCAN's barrier is from single points on the deciding structures, at 520 eV with 2×2×2 k-points. Those runs were made earlier, and aren't among the times below.", "known_error": "It missed 5 measured barriers in oxides by 0.42 eV on average (at worst 1.16 too low).", "barrier_eV": 0.76}, {"method": "HSE06", "program": "dft", "how": "r²SCAN's value, plus the change from r²SCAN to HSE06 in self-consistent single points, in 72 sites at 520 eV with one mean-value k-point.", "known_error": "It missed 5 measured barriers in oxides by 0.44 eV on average (at worst 1.17 too low).", "barrier_eV": 0.79}, {"method": "RPA+ on r²SCAN's orbitals", "program": "dft", "how": "r²SCAN's value, plus the change from r²SCAN to exact exchange with random-phase correlation and a local short-range correction, evaluated once on r²SCAN's orbitals. That is for the whole cell of 72 sites at 500 eV, without the cores' correlation, at the one k-point (½, ½, 0).", "known_error": "It missed 5 measured barriers in oxides by 0.47 eV on average (at worst 1.16 too low). Another k-point moved its change by up to 0.24 eV in a test with a small gap, and by 0.03 or less in four others.", "barrier_eV": 0.84, "each_run_with_its_scf": ["42.1 minutes on 32 vCPUs, with 19 GiB", "33.2 minutes on 32 vCPUs, with 19 GiB"]}, {"method": "RPA+ on HSE06's orbitals", "program": "dft", "how": "HSE06's value, plus the change from HSE06 to exact exchange with random-phase correlation and a local short-range correction, evaluated once on HSE06's orbitals. That is for the whole cell of 72 sites at 500 eV, without the cores' correlation, at the one k-point (½, ½, 0).", "known_error": "It missed 5 measured barriers in oxides by 0.47 eV on average (at worst 1.16 too low). Other k-points moved its change by up to 0.05 eV in five hops in Si and Ge.", "barrier_eV": 0.84, "each_run_with_its_scf": ["42.8 minutes on 32 vCPUs, with 28 GiB", "47.6 minutes on 32 vCPUs, with 28 GiB"]}, {"method": "CCSD(T) embedded in RPA+", "program": "dft", "how": "The value in RPA+ on HSE06's orbitals, plus the change when coupled cluster with singles, doubles and perturbative triples replaces it for 42 electrons on and around 1 H, 4 O and 1 Sn, in the same cell and at the same k-point. It keeps about 8 to 11 virtual natural orbitals for each occupied one, with an MP2 correction for more. The rest of the crystal stays in RPA+.", "known_error": "It missed 5 measured barriers in oxides by 0.46 eV on average (at worst 1.13 too low). A larger region or more virtual orbitals moved it by up to 0.03 eV in five simple closed-shell hops.", "barrier_eV": 0.84, "each_run_with_its_scf_and_rpa": ["85.0 minutes on 32 vCPUs, with 28 GiB", "86.0 minutes on 32 vCPUs, with 28 GiB"]}], "warnings_in_those_runs": {"correlation_precision": "With these settings, the correlated method runs partly below double precision."}, "structures": {"about": "r²SCAN's places in the smaller cell, in Å, of the atoms near the change, at the minimum and then at the saddle, where like atoms are paired by nearness. The saddle needn't lie beside the minimum, so the arrows needn't show a single hop, and an atom's periodic image may be nearer to the guest than the place that is shown. A star marks CCSD(T)'s region.", "unit_cell_ang": [[4.76, 0.0, 0.0], [0.0, 4.76, 0.0], [0.0, 0.0, 3.2]], "supercell_ang": [[9.52, 0.0, 0.0], [0.0, 9.52, 0.0], [4.76, 4.76, 9.601]], "atoms": ["H* 0.00 0.00 0.00 → -0.20 -0.40 0.74", "O* -0.77 0.62 0.00 → -0.79 0.56 0.11", "O* -0.46 -1.63 1.58 → -0.35 -1.40 1.45", "O* 1.83 -1.01 0.00 → 1.94 -1.10 -0.01", "Sn* -1.96 -0.22 1.66 → -2.10 -0.16 1.67", "O* -0.46 -1.63 -1.58 → -0.44 -1.65 -1.61", "Sn 0.55 2.36 0.00 → 0.51 2.23 0.01", "Sn 0.49 -2.61 0.00 → 0.53 -2.61 -0.05", "O 1.41 1.33 1.57 → 1.42 1.30 1.60", "O 1.41 1.33 -1.58 → 1.41 1.30 -1.59", "Sn -1.96 -0.23 -1.66 → -1.90 -0.20 -1.60", "O -0.98 0.73 3.19 → -1.02 0.74 3.18", "O -2.82 -1.05 0.00 → -2.85 -1.07 0.01", "Sn 2.85 -0.15 1.60 → 2.88 -0.16 1.59", "Sn 2.85 -0.15 -1.60 → 2.86 -0.17 -1.61"]}, "run_times": ["r²SCAN single point, in the DFT code, 2 runs (73 atoms): 8 s each on 16 vCPUs (AMD EPYC).", "HSE06 single point, in the DFT code, 2 runs (73 atoms): 35 s each on 16 vCPUs (AMD EPYC).", "RPA+ single point, in the DFT code, 4 runs (73 atoms): 1,992 to 2,860 s each on 32 vCPUs (Intel Xeon).", "CCSD(T) within RPA+ single point, in the DFT code, 2 runs (73 atoms): 5,101 to 5,160 s each on 32 vCPUs (Intel Xeon)."]}